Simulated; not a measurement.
{"formula": "Ti3Cr2Ge3", "space_group": "P6_3/mcm", "property": "orbital make-up of the electronic states", "method": {"name": "r²SCAN, with Löwdin's projections of the states", "program": "our DFT code", "known_error": "In our tests on 61 crystals, our DFT code and VASP agreed within 0.05 eV on a centre and 1 point on a share nine times in ten, but another choice of orbitals often changes a share by 10 to 60% of itself, and typically moves a centre by 0.1 eV, or by 0.3 for an early metal's d and 0.7 for a metal's p."}, "notes": ["Our DFT code projects the states on free atoms' orbitals, made orthogonal by Löwdin's method, and our own script averages over energy, so counts and shares are approximate.", "A shell's centre is the mean energy of the middle 80% of its filled states, over all its element's atoms, and its marks are the means around their 10% and 90% points. Its count includes its share of the bonds, so a formally empty shell has one too.", "Energies are from the Fermi level, and states are counted down to −17 eV. A shell may have gaps between its marks, so its centre is a mean and needn't be a level. Weight in a distant band can pull a mark far out, and the centre too.", "Densities of states are of both spins, and are converged to about 5%, except beside narrow peaks and in dips. Those at the Fermi level are averaged over about 0.1 eV, so beside a steep edge they take in its tail.", "The rest of the states lies in shells that aren't named, such as most elements' outer s, or in no orbital, as between the atoms. Most metals' empty p shells aren't projected on, so their neighbours' counts and shares take in part of that weight.", "The remaining notes are on the crystal's structure and ground state.", "r²SCAN puts the magnetic metals Cr, Fe and Co too low in energy beside many of their compounds, so one that has been made can seem unstable, most of all where that element is among its competing phases.", "r²SCAN can give a metal moments that are too large, or that the real one lacks, and can choose the wrong order."], "values": {"filled_shells": {"Ti 3d": {"electrons_per_atom": 2.9, "centre_eV": -1.91, "lower_mark_eV": -5.1, "upper_mark_eV": -0.5}, "Cr 3d": {"electrons_per_atom": 5.1, "centre_eV": -2.62, "lower_mark_eV": -5.0, "upper_mark_eV": -0.8}, "Ge 4s": {"electrons_per_atom": 1.4, "centre_eV": -9.66, "lower_mark_eV": -11.3, "upper_mark_eV": -5.7}, "Ge 4p": {"electrons_per_atom": 3.1, "centre_eV": -3.81, "lower_mark_eV": -6.5, "upper_mark_eV": -1.8}}, "states_at_the_fermi_level_per_eV_per_atom": 0.87, "mean_states_per_eV_per_atom_in_ranges_from_the_fermi_level": {"−1.5 to 0 eV": 0.58, "−0.3 to 0 eV": 0.48, "0 to 0.3 eV": 1.16, "0 to 1.5 eV": 1.1}, "shares_at_the_fermi_level_percent": {"Ti 3d": 59, "Cr 3d": 27, "Ge 4p": 8, "Ge 4s": 1, "the rest": 5}, "states_at_the_fermi_level_per_eV_per_atom_of_its_element": {"Ti 3d": 1.38, "Cr 3d": 0.94, "Ge 4s": 0.033, "Ge 4p": 0.17}}, "structure": {"cell": {"a": 7.414, "c": 5.076}, "sites": [["Ti", "6g", 0.2432, 0, 0.25], ["Cr", "4d", "1/3", "2/3", 0], ["Ge", "6g", 0.604, 0, 0.25]], "relaxed_in": "r²SCAN", "starting_structure": "a calculated one, made by putting other elements into a structure from the Materials Project or the Crystallography Open Database and relaxing it with the learned potential PET-OMat"}, "ground_state": {"method": "r²SCAN", "program": "our DFT code", "energy_above_hull_meV_per_atom": 30, "magnetic_order": "antiferromagnetic"}, "notes_on_the_results": {"notes": ["Within 1.5 eV of the Fermi level the density of states, per eV and atom and averaged over about 0.1 eV, is highest (1.48) at +0.35 eV. Within 1.5 eV of the Fermi level it is lowest (0.37) at −0.30 eV."]}, "run_times": {"this_property": ["Our DFT code, r²SCAN single point with density of states (16 atoms, 252 k-points, 1,300-point k-mesh for the density of states, spin-polarised): 49 s on 16 vCPUs (AMD EPYC)."]}}